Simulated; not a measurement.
{"property": "binding energies and charge levels of a defect pair", "host": "α-Al₂O₃", "formula": "Al2O3", "space_group": "R-3c", "defect": "La on a site of Al next to a vacancy of O", "symbol": "La_Al–v_O", "method": "The defects' values and the gaps are calculated by DFT, and not measured. The main ones are the hybrid HSE06's, with PBE0's and r²SCAN's beside them where those were obtained. The program is the DFT code, a plane-wave PAW code, at 420 eV, with one mean-value k-point in each supercell. In every functional the cell is held at r²SCAN's lattice, and the host's sites and the distances between them are r²SCAN's. At each charge r²SCAN relaxed many starts in the small cell (sites, bonds made or broken, spins and random moves), and the best of those in the main cell. HSE06 then relaxed the best few at the charges that might be stable, with further starts where a carrier might settle on one atom. PBE0, whose gap is wider, relaxed HSE06's lowest states again. Charged cells have Kumagai and Oba's correction (Phys. Rev. B 89, 195205), by our own code, with the static permittivity. Band edges are the perfect crystal's in the same functional, a hybrid's from a coarse mesh plus r²SCAN's change to a fine one, and they aren't shifted to the measured gap. As a check of the size, r²SCAN's lowest structures were relaxed again in the large cell. There is no spin–orbit coupling, dispersion term or vibrational energy. Each run's spin is collinear and fixed. Open shells with no net spin were tried only on dangling bonds in a covalent crystal, or where some moments had turned over by themselves. Holes on separate anions were mostly tried only with parallel spins, so their net spin is undecided.", "known_error": "Against 60 measured levels of pairs, most of them in Si and none a deep one in an oxide, this method's HSE06 missed by 0.09 eV on average and by at most 0.42, so close levels or spins may be in the wrong order, and 14 of the 60 came out metastable or at or beyond a band's edge. Against 18 measured binding energies HSE06 missed by 0.21 eV on average and by at most 0.74, nearly always binding too strongly. Other functionals' values weren't checked against measurements. Levels in wide-gap oxides and nitrides are probably less sure, since they move with the share of exact exchange. The large cell moved about 95% of r²SCAN's levels and bindings by 0.09 eV or less, though it tends to move a layered host's further. Searching 61 defects again, with three times the random moves, found a lower state in HSE06 for 5 of them, by 0.2 to 0.5 eV, and at 7 of 183 stable charges.", "definitions": "The two parts are nearest neighbours of their kinds of site, and an interstitial lies beside its partner or on an atom beside it. A binding energy is the separate parts' energy less the pair's, so it's positive where they attract. At a fixed charge the parts share it in the cheapest way that their counted states allow, which may leave a hole (h⁺) or an electron (e⁻) to the crystal. At a given Fermi level each has its own stable charge, and electrons come and go at that level. A neutral defect is the lowest of its neutral state and its charged ones with their carriers given to the crystal, at the band's edge or self-trapped. Each charge has the lowest sites, shape and spin that were found for it, so a level may join states on unlike sites. Levels are thermodynamic. Stable charges, structures and unlabelled values are HSE06's. A level at or just beyond an edge is of a localised state, and may lie inside the real gap, above all where HSE06's is too narrow. Another functional's values are for the same charges, from its own valence band, and may lie outside its own gap. They're left out where no such state was obtained in it, or its lowest isn't counted. A state isn't counted if a carrier has over 30% of its weight spread on the far half of the atoms, so shallow, hydrogen-like levels are missing, and such a donor or acceptor shows as charged across the gap. Nor is one in which the host breaks down at an extreme charge, by joining its anions with more holes than the parts bring or by further atoms leaving their sites, though most that have a milder charge's shape do count, as do most pairs with v_O at +2. Such states weren't searched in full. A state's energy is its cell's less the perfect cell's, with its electrons exchanged at the valence band's top and no reservoir for its atoms. Its nearest atoms are in Å from its middle. An atom's moment is the spin in its share of the cell, which can be a neighbour's dangling bond's. A small v is a vacancy.", "notes_with_values_in_HSE06_unless_they_name_another_method": ["Some of these results are doubtful; see the notes after them."], "band_gap_eV": {"HSE06": 8.11, "PBE0": 8.86, "r2SCAN": 7.14}, "binding_energies": {"at_fixed_charge": [{"reaction": "La_Al(+1) + v_O(+2) → La_Al–v_O(+3)", "binding_eV": {"HSE06": 2.03, "r2SCAN": 2.01}}, {"reaction": "La_Al(0) + v_O(+2) → La_Al–v_O(+2)", "binding_eV": {"HSE06": 2.6, "PBE0": 2.61, "r2SCAN": 2.73, "r2SCAN_in_the_large_cell": 2.7}}, {"reaction": "La_Al(0) + v_O(+1) → La_Al–v_O(+1)", "binding_eV": {"HSE06": 1.86, "PBE0": 1.86, "r2SCAN": 1.99, "r2SCAN_in_the_large_cell": 1.97}}, {"reaction": "La_Al(0) + v_O(0) → La_Al–v_O(0)", "binding_eV": {"HSE06": 1.23, "PBE0": 1.23, "r2SCAN": 1.29, "r2SCAN_in_the_large_cell": 1.28}}, {"reaction": "La_Al(0) + v_O(-1) → La_Al–v_O(-1)", "binding_eV": {"HSE06": 2.16, "PBE0": 2.16, "r2SCAN": 2.27, "r2SCAN_in_the_large_cell": 2.27}}, {"reaction": "La_Al(0) + v_O(-2) → La_Al–v_O(-2)", "binding_eV": {"HSE06": 2.08, "PBE0": 2.07, "r2SCAN": 2.29, "r2SCAN_in_the_large_cell": 2.3}}], "by_fermi_level_in_HSE06": [{"fermi_level": "the valence band's top", "reaction": "La_Al(+2) + v_O(+2) + e⁻ → La_Al–v_O(+3)", "binding_eV": {"HSE06": 1.67}}, {"fermi_level": "mid-gap", "reaction": "La_Al(0) + v_O(+1) → La_Al–v_O(+2) + e⁻", "binding_eV": {"HSE06": 2.01}}, {"fermi_level": "the conduction band's bottom", "reaction": "La_Al(0) + v_O(-2) → La_Al–v_O(-2)", "binding_eV": {"HSE06": 2.08}}], "between_neutral_defects_in_HSE06": {"binding_eV": {"HSE06": 1.23}, "with_their_carriers_in_the_crystal": []}}, "stable_charges_in_HSE06": [3, 2, 1, 0, -1, -2], "charge_transition_levels": [{"transition": "(+3/+2)", "above_valence_band_eV": {"HSE06": 0.2, "r2SCAN": -0.43}, "below_conduction_band_in_HSE06_eV": 7.9}, {"transition": "(+2/+1)", "above_valence_band_eV": {"HSE06": 4.21, "PBE0": 4.59, "r2SCAN": 3.35, "r2SCAN_in_the_large_cell": 3.34}, "below_conduction_band_in_HSE06_eV": 3.9}, {"transition": "(+1/0)", "above_valence_band_eV": {"HSE06": 4.69, "PBE0": 5.07, "r2SCAN": 4.01, "r2SCAN_in_the_large_cell": 4.01}, "below_conduction_band_in_HSE06_eV": 3.42}, {"transition": "(0/-1)", "above_valence_band_eV": {"HSE06": 6.98, "PBE0": 7.37, "r2SCAN": 6.12, "r2SCAN_in_the_large_cell": 6.12}, "below_conduction_band_in_HSE06_eV": 1.13}, {"transition": "(-1/-2)", "above_valence_band_eV": {"HSE06": 7.94, "PBE0": 8.33, "r2SCAN": 7.19, "r2SCAN_in_the_large_cell": 7.18}, "below_conduction_band_in_HSE06_eV": 0.16}], "parts_alone": {"La_Al": {"stable_charges_in_HSE06": [2, 1, 0], "charge_transition_levels": [{"transition": "(+2/+1)", "above_valence_band_eV": {"HSE06": 0.36, "PBE0": 0.74, "r2SCAN": -0.15, "r2SCAN_in_the_large_cell": -0.14}, "below_conduction_band_in_HSE06_eV": 7.74}, {"transition": "(+1/0)", "above_valence_band_eV": {"HSE06": 0.78, "PBE0": 1.16, "r2SCAN": 0.3, "r2SCAN_in_the_large_cell": 0.28}, "below_conduction_band_in_HSE06_eV": 7.33}]}, "v_O": {"stable_charges_in_HSE06": [2, 1, 0, -2], "charge_transition_levels": [{"transition": "(+2/+1)", "above_valence_band_eV": {"HSE06": 3.46, "PBE0": 3.85, "r2SCAN": 2.6, "r2SCAN_in_the_large_cell": 2.61}, "below_conduction_band_in_HSE06_eV": 4.64}, {"transition": "(+1/0)", "above_valence_band_eV": {"HSE06": 4.05, "PBE0": 4.43, "r2SCAN": 3.31, "r2SCAN_in_the_large_cell": 3.31}, "below_conduction_band_in_HSE06_eV": 4.05}, {"transition": "(0/-2)", "above_valence_band_eV": {"HSE06": 7.89, "PBE0": 8.27, "r2SCAN": 7.15, "r2SCAN_in_the_large_cell": 7.16}, "below_conduction_band_in_HSE06_eV": 0.22}], "levels_of_metastable_charges_between": [{"transition": "(0/-1)", "above_valence_band_eV": {"HSE06": 7.91, "PBE0": 8.3, "r2SCAN": 7.1, "r2SCAN_in_the_large_cell": 7.11}, "below_conduction_band_in_HSE06_eV": 0.19}, {"transition": "(-1/-2)", "above_valence_band_eV": {"HSE06": 7.86, "PBE0": 8.25, "r2SCAN": 7.21, "r2SCAN_in_the_large_cell": 7.21}, "below_conduction_band_in_HSE06_eV": 0.25}]}}, "states": [{"method": "HSE06", "charge": 3, "stable_for_fermi_levels_eV": [0.0, 0.2], "net_spin_μB": 1, "structure": "One Al lies between the sites, with 6 O at 1.77 to 2.05 Å. One La lies 0.72 Å from a 6-fold site of Al, with 9 O at 2.20 to 2.97 Å. A 6-fold site of Al is empty, 1.60 Å from the Al and 2.39 Å from the La. A 4-fold site of O is empty, 3.28 Å from the Al and 1.15 Å from the La. The two empty sites are 1.97 Å apart. Those two atoms are 3.37 Å apart. Its largest moments, in μB, are 0.79 on O.", "energy_eV": {"HSE06": -5151.869}, "of_which_Kumagai_Oba_correction_eV": 1.851, "nearest_atoms": ["Al -0.89 -0.25 -1.76", "La 1.15 0.70 0.75", "O -0.01 1.17 -1.16", "O -2.53 -0.16 -1.03", "O -0.07 -1.65 -0.96", "O -1.65 -1.51 -3.05", "O -1.49 0.98 1.29", "O -1.59 1.11 -3.11", "O 0.66 -0.32 -3.09", "O -1.61 -1.57 1.37", "O 0.69 2.80 1.20", "Al 1.69 -1.88 2.19", "O 3.35 1.02 1.18", "Al -1.07 -0.18 2.69", "O 2.30 -0.18 -1.10", "Al -0.85 -0.23 -4.23", "O 0.07 -1.56 3.24"], "next_state_found": {"method": "HSE06", "higher_by_eV": {"HSE06": 0.69}, "net_spin_μB": 1, "structure": "One La lies 0.73 Å from a 6-fold site of Al, with 9 O at 2.15 to 2.89 Å. A 4-fold site of O is empty, 1.24 Å from the La. Its largest moments, in μB, are 0.77 on O."}}, {"method": "HSE06", "charge": 2, "stable_for_fermi_levels_eV": [0.2, 4.21], "net_spin_μB": 0, "structure": "One Al lies between the sites, with 6 O at 1.77 to 2.07 Å. One La lies 0.73 Å from a 6-fold site of Al, with 9 O at 2.20 to 2.98 Å. A 6-fold site of Al is empty, 1.59 Å from the Al and 2.37 Å from the La. A 4-fold site of O is empty, 3.28 Å from the Al and 1.15 Å from the La. The two empty sites are 1.97 Å apart. Those two atoms are 3.36 Å apart.", "energy_eV": {"HSE06": -5151.664}, "of_which_Kumagai_Oba_correction_eV": 0.906, "nearest_atoms": ["Al -0.89 -0.25 -1.75", "La 1.13 0.70 0.75", "O -0.01 1.17 -1.17", "O -2.54 -0.13 -1.06", "O -0.05 -1.65 -0.99", "O -1.65 -1.51 -3.05", "O -1.49 1.06 1.27", "O -1.58 1.12 -3.13", "O 0.68 -0.31 -3.11", "O -1.57 -1.50 1.33", "O 0.70 2.81 1.20", "Al -1.08 -0.25 2.58", "Al 1.69 -1.88 2.20", "O 3.35 1.02 1.18", "O 2.31 -0.17 -1.10", "Al -0.85 -0.22 -4.23", "O 0.12 -1.58 3.29", "O -0.06 1.18 3.24"], "next_state_found": {"method": "HSE06", "higher_by_eV": {"HSE06": 0.35}, "net_spin_μB": 0, "structure": "One La lies 0.63 Å from a 6-fold site of Al, with 9 O at 2.15 to 2.94 Å. A 4-fold site of O is empty, 1.33 Å from the La."}}, {"method": "HSE06", "charge": 1, "stable_for_fermi_levels_eV": [4.21, 4.69], "net_spin_μB": 1, "structure": "One La lies 0.60 Å from a 6-fold site of Al, with 10 O at 2.15 to 3.00 Å. A 4-fold site of O is empty, 1.45 Å from the La. Its largest moments, in μB, are 0.26 on Al, 0.22 on La and 0.16 on Al.", "energy_eV": {"HSE06": -5147.458}, "of_which_Kumagai_Oba_correction_eV": 0.316, "nearest_atoms": ["La 0.40 0.58 -0.15", "Al 0.56 -2.13 1.09", "Al -1.95 -0.66 1.52", "O 2.53 0.69 0.16", "O -0.39 2.57 0.17", "Al -2.03 -0.62 -1.33", "O 1.32 -0.53 -2.08", "O -1.04 0.71 -2.09", "O -2.51 0.64 0.11", "O -2.58 -1.83 0.13", "O -1.07 0.85 2.18", "O 1.24 2.10 -2.06"], "next_state_found": {"method": "HSE06", "higher_by_eV": {"HSE06": 0.15}, "net_spin_μB": 1, "structure": "One Al lies between the sites, with 6 O at 1.77 to 2.08 Å. One La lies 0.67 Å from a 6-fold site of Al, with 9 O at 2.22 to 2.98 Å. A 6-fold site of Al is empty, 1.59 Å from the Al and 2.42 Å from the La. A 4-fold site of O is empty, 3.27 Å from the Al and 1.21 Å from the La. The two empty sites are 1.97 Å apart. Those two atoms are 3.37 Å apart. Its largest moments, in μB, are 0.31 on Al, 0.25 on La and 0.16 on Al."}}, {"method": "HSE06", "charge": 0, "stable_for_fermi_levels_eV": [4.69, 6.98], "net_spin_μB": 0, "structure": "One La lies 0.60 Å from a 6-fold site of Al, with 10 O at 2.16 to 3.01 Å. A 4-fold site of O is empty, 1.53 Å from the La.", "energy_eV": {"HSE06": -5142.772}, "of_which_Kumagai_Oba_correction_eV": 0, "nearest_atoms": ["La 0.42 0.62 -0.13", "Al 0.42 -2.08 0.99", "Al -1.88 -0.73 1.42", "Al -1.97 -0.68 -1.25", "O 2.56 0.64 0.15", "O -0.44 2.58 0.15", "O -1.04 0.68 -2.10", "O 1.31 -0.56 -2.10", "O -2.57 0.64 0.11", "O 1.22 2.08 -2.09"]}, {"method": "HSE06", "charge": -1, "stable_for_fermi_levels_eV": [6.98, 7.94], "net_spin_μB": 1, "structure": "One La lies 0.61 Å from a 6-fold site of Al, with 9 O at 2.21 to 3.03 Å and 2 Al at 2.76 to 2.85 Å. A 4-fold site of O is empty, 1.39 Å from the La. Its largest moments, in μB, are 0.33 on La and 0.29 on Al.", "energy_eV": {"HSE06": -5135.791}, "of_which_Kumagai_Oba_correction_eV": 0.024, "nearest_atoms": ["La 0.36 0.58 -0.15", "Al 0.45 -2.01 1.04", "Al -1.78 -0.72 1.43", "Al -1.85 -0.62 -1.28", "O -0.36 2.63 0.19", "O 2.57 0.67 0.17", "O -1.00 0.79 -2.18", "O 1.37 -0.52 -2.11", "O -2.52 0.72 0.14"]}, {"method": "HSE06", "charge": -2, "stable_for_fermi_levels_eV": [7.94, 8.11], "net_spin_μB": 0, "structure": "One La lies 0.64 Å from a 6-fold site of Al, with 8 O at 2.23 to 3.04 Å and 3 Al at 2.66 to 2.87 Å. A 4-fold site of O is empty, 1.35 Å from the La.", "energy_eV": {"HSE06": -5127.848}, "of_which_Kumagai_Oba_correction_eV": 0.39, "nearest_atoms": ["La 0.33 -0.57 -0.16", "Al -1.94 0.58 1.04", "Al 0.23 1.88 1.33", "Al 0.32 1.80 -1.37", "O 2.48 -1.04 0.20", "O -0.73 -2.58 0.18", "O 1.22 0.41 -2.24", "O -1.14 -0.97 -2.12", "O 1.94 1.80 0.21"], "next_state_found": {"method": "HSE06", "higher_by_eV": {"HSE06": 0.07}, "net_spin_μB": 2, "structure": "One La lies 0.64 Å from a 6-fold site of Al, with 8 O at 2.26 to 2.98 Å and 3 Al at 2.72 to 2.90 Å. A 4-fold site of O is empty, 1.36 Å from the La. Its largest moments, in μB, are 0.57 on La, 0.30 on Al, 0.30 on Al and 0.20 on Al."}}, {"method": "HSE06", "charge": -3, "stable_for_fermi_levels_eV": null, "net_spin_μB": 1, "structure": "One La lies 0.66 Å from a 6-fold site of Al, with 8 O at 2.26 to 3.08 Å and 3 Al at 2.64 to 2.84 Å. A 4-fold site of O is empty, 1.33 Å from the La. Its largest moments, in μB, are 0.23 on La, 0.21 on Al and 0.19 on Al.", "energy_eV": {"HSE06": -5119.379}, "of_which_Kumagai_Oba_correction_eV": 1.076}], "search": {"charges_tried": [-4, -3, -2, -1, 0, 1, 2, 3, 4], "r2SCAN_relaxations_in_the_small_cell": 432, "r2SCAN_relaxations_in_the_main_cell": 39, "HSE06_relaxations": 16}, "host_crystal": {"lattice": "relaxed in r²SCAN", "primitive_cell_Å": ["-4.7587 0.0000 0.0000", "2.3794 -4.1212 0.0000", "-2.3794 1.3737 4.3315"], "atoms_Å": ["Al -4.7587 0.0000 1.9243", "Al 0.0000 -2.7474 2.4072", "Al -2.3794 -1.3737 0.2415", "Al -2.3794 -1.3737 4.0901", "O -3.3008 0.0000 3.2487", "O -1.4579 -2.7474 1.0829", "O -3.1083 -2.8586 3.2487", "O -1.6504 0.1112 1.0829", "O -0.7289 -1.2626 3.2487", "O -4.0298 -1.4849 1.0829"], "static_permittivity_in_r2SCAN_xx_yy_zz": [9.3, 9.3, 11.3], "supercells": {"small": {"atoms": 80, "nearest_image_Å": 9.5}, "main": {"atoms": 190, "nearest_image_Å": 12.7, "matrix": [[-2, -3, -1], [0, 2, -1], [3, 0, -1]], "k_point": [0.23, -0.23, -0.25]}, "large": {"atoms": 380, "nearest_image_Å": 16.1}}}, "notes_on_the_results": {"notes_with_values_in_HSE06_unless_they_name_another_method": ["La_Al–v_O(+3) wasn't searched in full, and its shape wasn't carried to further charges.", "La_Al–v_O(-2) has another spin within 0.1 eV, so its spin is undecided.", "La_Al–v_O(-4) has a state in which atoms of the host have left their sites to take the further electrons, which isn't counted. It would lie under the more positive charges for a Fermi level above 8.00 eV.", "La_Al–v_O(-3) has a state in which atoms of the host have left their sites to take the further electrons, which isn't counted. It would lie under the more positive charges for a Fermi level above 7.90 eV.", "v_O(-4) has a state in which atoms of the host have left their sites to take the further electrons, which isn't counted. It would lie under the more positive charges for a Fermi level above 8.07 eV."]}, "run_times": ["search of many r²SCAN relaxations, four at a time, in the small cell, 13 runs (79 to 80 atoms): 363 to 1,311 s each on 16 vCPUs (AMD EPYC).", "r²SCAN relaxation, in the main cell, 40 runs: 32 to 195 s each on 8 vCPUs (AMD EPYC, Intel Xeon).", "HSE06 band edges, in the primitive cell (10 atoms): 9 s on 32 vCPUs (AMD EPYC).", "r²SCAN band edges, in the primitive cell, 2 runs (10 atoms): 8 to 29 s each on 32 vCPUs (AMD EPYC).", "HSE06 relaxation, in the main cell, 17 runs: 5 to 16 s each on one H100.", "r²SCAN relaxation, in the large cell: 32 s on 32 vCPUs (AMD EPYC).", "r²SCAN relaxation, in the large cell, 5 runs: 5 to 9 s each on one H100.", "PBE0 relaxation, in the main cell, 6 runs: 5 to 8 s each on one H100.", "PBE0 band edges, in the primitive cell (10 atoms): 10 s on 32 vCPUs (AMD EPYC)."]}